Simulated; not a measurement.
{"formula": "NiMn3Sn2(PO4)6", "space_group": "P1", "property": "orbital make-up of the electronic states", "method": {"name": "r²SCAN+U (U = 2.4 eV on Ni and 1.7 eV on Mn), with Löwdin's projections of the states", "program": "our DFT code", "known_error": "In our tests on eleven compounds of Cr to Ni, VASP's U, which acts on other orbitals than our DFT code's, gave the d states 1 to 9 points more of the valence edge, in one made the lowest empty state another band's, and moved the d states' centre up by up to 0.4 eV and the anion's p down by up to 0.6 in the five where those were compared, while another choice of orbitals often changes a share by 10 to 60% of itself."}, "notes": ["Our DFT code projects the states on free atoms' orbitals, made orthogonal by Löwdin's method, and our own script averages over energy, so counts and shares are approximate.", "A shell's centre is the mean energy of the middle 80% of its filled states, over all its element's atoms, and its marks are the means around their 10% and 90% points. Its count includes its share of the bonds, so a formally empty shell has one too.", "Energies are from the valence-band top, and states are counted down to −12 eV, or −17 for Sn 5s. A shell may have gaps between its marks, so its centre is a mean and needn't be a level. Weight in a distant band can pull a mark far out, and the centre too.", "The U lowers the filled states of the shell that it acts on and raises the empty ones, so these figures depend on its size.", "The shares of the highest filled and the lowest empty state are means over any states that are degenerate with them. Those within 0.3 eV can differ, since a flatter band nearby can outweigh that state.", "The rest of the states lies in shells that aren't named, such as most elements' outer s, or in no orbital, as between the atoms. Most metals' empty p shells aren't projected on, so their neighbours' counts and shares take in part of that weight.", "These states are calculated without spin–orbit coupling, which would split Sn 5p.", "The remaining notes are on the crystal's structure and ground state.", "In our tests on oxides, the gap in r²SCAN with a U missed measured ones by 0.5 eV on average, and was about as often too wide as too narrow.", "r²SCAN+U can choose the wrong magnetic order, or give one to a crystal that really has none.", "With a U, an order of the d orbitals can distort a crystal far more than it really does."], "caution": "Some of these results are doubtful; see the notes after them.", "structure": {"cell": {"a": 8.301, "b": 8.436, "c": 8.547, "alpha": 61.14, "beta": 62.31, "gamma": 62.08}, "sites": [["Ni", "1a", 0, 0, 0], ["Mn", "1a", 0.3121, 0.2892, 0.2994], ["Mn", "1a", 0.5038, 0.4938, 0.4952], ["Mn", "1a", 0.7977, 0.793, 0.7981], ["Sn", "1a", 0.1506, 0.1449, 0.1477], ["Sn", "1a", 0.6505, 0.6431, 0.6471], ["P", "1a", 0.1026, 0.6904, 0.3919], ["P", "1a", 0.1946, 0.6031, 0.8989], ["P", "1a", 0.399, 0.0907, 0.7008], ["P", "1a", 0.6011, 0.8896, 0.1983], ["P", "1a", 0.7059, 0.3923, 0.0878], ["P", "1a", 0.8995, 0.1907, 0.5991], ["O", "1a", 0.0444, 0.2077, 0.3971], ["O", "1a", 0.0478, 0.6488, 0.812], ["O", "1a", 0.088, 0.8965, 0.2451], ["O", "1a", 0.1378, 0.5454, 0.319], ["O", "1a", 0.1558, 0.751, 0.9698], ["O", "1a", 0.2066, 0.3968, 0.0465], ["O", "1a", 0.2553, 0.0741, 0.9023], ["O", "1a", 0.2568, 0.6423, 0.4715], ["O", "1a", 0.33, 0.1074, 0.559], ["O", "1a", 0.3956, 0.042, 0.2162], ["O", "1a", 0.4021, 0.5801, 0.7508], ["O", "1a", 0.4696, 0.2529, 0.6446], ["O", "1a", 0.5617, 0.3254, 0.0999], ["O", "1a", 0.5641, 0.889, 0.7207], ["O", "1a", 0.5763, 0.7295, 0.4046], ["O", "1a", 0.6396, 0.8151, 0.0534], ["O", "1a", 0.6581, 0.457, 0.2435], ["O", "1a", 0.7308, 0.5553, 0.8855], ["O", "1a", 0.7357, 0.3954, 0.5767], ["O", "1a", 0.7507, 0.9566, 0.1747], ["O", "1a", 0.8218, 0.0366, 0.6483], ["O", "1a", 0.8976, 0.7103, 0.5422], ["O", "1a", 0.9112, 0.2413, 0.071], ["O", "1a", 0.9656, 0.1669, 0.7463]], "relaxed_in": "r²SCAN+U (U = 2.4 eV on Ni and 1.7 eV on Mn)", "starting_structure": "a calculated one from the Alexandria database"}, "values": {"filled_shells": {"Ni 3d": {"electrons_per_atom": 8.2, "centre_eV": -3.26, "lower_mark_eV": -6.1, "upper_mark_eV": -1.5}, "Mn 3d": {"electrons_per_atom": 5.0, "centre_eV": -3.55, "lower_mark_eV": -6.9, "upper_mark_eV": -0.7}, "Sn 5s": {"electrons_per_atom": 0.7, "centre_eV": -9.5, "lower_mark_eV": -11.5, "upper_mark_eV": -5.0}, "Sn 5p": {"electrons_per_atom": 0.9, "centre_eV": -7.28, "lower_mark_eV": -10.4, "upper_mark_eV": -4.0}, "P 3p": {"electrons_per_atom": 1.1, "centre_eV": -6.53, "lower_mark_eV": -8.7, "upper_mark_eV": -3.5}, "O 2p": {"electrons_per_atom": 5.1, "centre_eV": -4.44, "lower_mark_eV": -8.3, "upper_mark_eV": -1.8}}, "shares_within_0.3_eV_of_the_valence_band_top_percent": {"Mn 3d": 59, "O 2p": 34, "P 3p": 1, "the rest": 5}, "shares_within_0.3_eV_of_the_conduction_band_bottom_percent": {"Mn 3d": 56, "O 2p": 33, "P 3p": 1, "Sn 5s": 1, "the rest": 8}, "shares_of_the_highest_filled_state_percent": {"Mn 3d": 59, "O 2p": 35, "P 3p": 1, "the rest": 5}, "shares_of_the_lowest_empty_state_percent": {"Mn 3d": 57, "O 2p": 32, "P 3p": 1, "Sn 5s": 1, "Sn 5p": 1, "the rest": 9}}, "ground_state": {"method": "r²SCAN+U", "program": "our DFT code", "energy_above_hull_meV_per_atom": 109, "magnetic_order": "antiferromagnetic"}, "notes_on_the_results": {"notes": ["What a shell has below the lowest energy that is counted, as in the 2s bands of N, O and F, is left out, so its count can be short. That limit may run through a band here, so the marks and centres of Sn 5p may depend on it.", "The remaining notes are on the crystal's structure and ground state.", "The crystal's relaxation began in space group R3 with 36 atoms in the primitive cell, and didn't keep that symmetry.", "The electrons with a U may settle in several states, and this is the lowest that a search found in this cell."]}, "run_times": {"this_property": ["Our DFT code, r²SCAN+U single point with density of states (72 atoms, 48 k-points, 245-point k-mesh for the density of states, spin-polarised): 31 min on 16 vCPUs (AMD EPYC)."]}}